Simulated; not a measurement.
{"material": "amorphous SiO₂/largely crystalline HfO₂ with an oxide layer of 50% Al and 50% Eu", "family": "dipole layers between amorphous silica and largely crystalline hafnia", "design": {"dopant": "Eu", "codopant": "Al", "share": 50}, "added_cations_1e14_per_cm2": {"Al": 3.63, "Eu": 3.63}, "method": "Learned potentials made this structure. NEP89 quenched the two films, and PET-MAD relaxed them, and then, with every mass set to 25 u, melted the middle of the stack at 5000 K, held it at 3200 K for 4.5 ps, cooled it to 1400 K in 9 ps and then to 100 K, and relaxed it. r²SCAN in VASP at 420 eV (PAW, Γ point, dipole correction) then relaxed it for up to 12 steps, towards 0.12 eV/Å. Atoms tagged 0 stayed where the potentials put them, and those tagged 2 moved as one body. A threshold shift is the vacuum step of a blank, which is the same stack with a layer of HfO₂, less this stack's. The learned potential is poor for open 4f shells, so it melted Y in place of Eu, and only the DFT relaxation tells the two apart. There Eu is trivalent, with its 4f electrons held in the core, so their levels are left out of the gap. Our DFT code has no PAW file of Eu, Gd or Yb with 4f in the core, so VASP calculated these cells. The undoped ones are our DFT code's.", "check_against_measurements": "This method missed its check: for six elements, differences between mean shifts were 0.32 V off, where 0.25 was allowed and predicting no change gives 0.44. That supports a large change's direction, and not its size. The other quantities are unchecked. Measured with Al alone, in other stacks: +40 mV for each 10¹⁴/cm² (Suarez-Segovia et al., IEEE Electron Device Letters), and +0.12 V for 0.56 nm of its oxide (Zheng et al., IEEE Transactions on Electron Devices, 2022). No measured shift was compared for Eu.", "limits": "There is no silicon channel, gate metal or fixed charge, and the layer was put at the interface by hand. The potentials have no explicit long-range electrostatics. PET-MAD's energies favour large dipoles more than r²SCAN's do, so it probably exaggerates differences between layers. The slab's free faces can set its gap. The melt's height is fixed by an assumed volume for each oxide, which the added thickness mostly repeats.", "note": "This is one small glass. Its step scatters from glass to glass by 0.6 to 1.2 V, depending on the layer, so only the mean of many is a prediction. A state's shares are of its weight inside VASP's PAW spheres, and another division would give other shares.", "zero_of_the_shifts": "The blank only adds HfO₂ to HfO₂, which should shift nothing, yet its vacuum step lies 0.26 ± 0.05 V from that of the stack with no layer, for an unknown cause. So the zero of these shifts is unsure by about that much, and those from the blank were mostly more negative than the measured ones. This layer's mean shift is negative from the blank and positive from the stack with no layer, so the calculation doesn't show which way it moves a threshold.", "threshold_shift_of_all_cells_V": {"mean": -0.202, "standard_error": 0.072, "cells": 128, "mean_from_the_stack_with_no_layer": 0.062}, "r2SCAN": {"vacuum_step_hafnia_less_silica_eV": -0.807, "slab_gap_eV": 4.282, "highest_filled_state_shares": {"O": 0.9, "Si": 0.0, "Hf": 0.05, "Al": 0.0, "Eu": 0.04}, "lowest_empty_state_shares": {"O": 0.13, "Si": 0.0, "Hf": 0.84, "Al": 0.0, "Eu": 0.03}, "threshold_shift_V": -0.562, "largest_force_left_eV_per_angstrom": 0.055, "dopants": {"Al": {"effective_coordination_number": 3.78, "oxygen_bond_angstrom": 1.77, "share_of_its_oxygens_on_Si": 0.27, "share_of_its_oxygens_on_Hf": 0.55}, "Eu": {"effective_coordination_number": 5.06, "oxygen_bond_angstrom": 2.292, "share_of_its_oxygens_on_Si": 0.23, "share_of_its_oxygens_on_Hf": 0.82}}, "Si_O_Si_bridges": 43, "oxygens_on_one_Si": 10, "O_O_bonds": 0}, "structure_from_the_learned_potentials": {"cell_angstrom": [10.5, 10.5, 29.0], "elements": "O O Si O O O O Si Si O O Si O O O Si O O Si Si Si O O Si O O O Si O O Si Si O O O O O Si Si O O O Si Si O O Si O O Si O O O O O O O O O Si O Si Si O O O O Si Si O O Si Hf O O O Hf Hf O O O Hf O Hf O Hf Hf O O Hf Hf O O O O Hf O O O O Hf Hf O Hf Hf O O O O O O O O O Hf Hf Hf Hf O O O O O Hf O O Hf O O O O Hf O O O Hf Hf O O O Hf O O O O O O Al O O O O Eu O O O Al O Eu Al Eu Eu O Al", "tags": "10001011101011000110110111110011001110110101000100010101111001010000100011221212111121222222212221121212211211221112122212211111111212221122122111111111111111111111", "positions_angstrom": [[9.763, 2.036, 10.996], [0.514, 7.755, 8.055], [7.578, 5.099, 6.093], [5.448, 2.96, 7.448], [0.184, 9.957, 10.833], [6.96, 9.418, 5.876], [9.394, 7.091, 12.551], [9.37, 3.084, 12.139], [2.588, 0.592, 9.416], [1.35, 4.02, 5.509], [6.292, 9.57, 13.132], [0.034, 3.964, 6.493], [1.236, 1.468, 9.437], [7.585, 8.281, 15.063], [3.249, 5.728, 5.739], [6.077, 6.374, 8.347], [7.47, 6.648, 5.52], [9.972, 6.395, 9.922], [10.325, 0.9, 10.036], [3.808, 7.034, 6.503], [6.502, 2.697, 11.813], [7.929, 10.196, 10.541], [5.039, 7.69, 5.674], [1.715, 8.506, 14.404], [1.144, 5.801, 11.877], [5.385, 10.394, 10.78], [5.597, 1.688, 12.667], [5.008, 5.018, 10.702], [6.71, 7.757, 7.78], [0.316, 5.029, 7.685], [6.689, 0.469, 9.879], [6.081, 8.568, 14.465], [4.504, 6.445, 7.877], [2.979, 3.756, 7.58], [3.995, 1.61, 15.619], [2.694, 0.086, 10.958], [9.341, 4.596, 11.637], [4.164, 3.02, 8.404], [10.05, 6.031, 11.514], [1.392, 9.317, 13.036], [4.05, 3.232, 5.256], [2.008, 5.981, 9.401], [5.555, 2.891, 5.841], [1.661, 9.453, 11.462], [9.461, 0.794, 8.687], [3.743, 1.508, 8.813], [9.966, 0.881, 7.158], [6.714, 2.082, 10.312], [0.534, 10.145, 6.845], [2.902, 4.169, 5.989], [2.411, 9.718, 8.585], [6.004, 6.061, 9.933], [6.595, 4.036, 5.329], [5.853, 4.195, 11.804], [0.008, 2.388, 6.881], [2.657, 9.513, 15.3], [5.425, 9.331, 15.782], [3.777, 5.842, 11.401], [2.204, 8.02, 10.972], [0.559, 6.25, 8.696], [9.084, 4.483, 5.928], [5.183, 0.142, 12.404], [1.488, 8.949, 7.499], [4.398, 3.905, 9.72], [8.576, 0.774, 6.348], [6.12, 1.372, 5.666], [6.996, 5.216, 7.629], [7.029, 0.372, 6.602], [2.326, 6.407, 10.934], [2.605, 8.134, 6.613], [6.599, 0.377, 8.227], [6.583, 7.89, 6.156], [8.947, 7.068, 19.282], [0.098, 1.286, 19.342], [6.505, 5.509, 23.735], [1.586, 0.261, 21.929], [3.936, 3.802, 19.429], [2.697, 9.008, 22.211], [9.445, 0.128, 13.5], [9.363, 3.76, 21.731], [3.252, 3.592, 17.636], [8.797, 3.655, 16.512], [7.094, 0.323, 18.305], [7.176, 3.64, 19.375], [4.063, 2.011, 23.7], [0.272, 8.72, 17.226], [0.11, 0.258, 23.317], [4.116, 0.262, 21.735], [9.311, 2.011, 23.691], [2.7, 2.011, 22.22], [7.947, 5.509, 22.208], [9.31, 5.514, 23.687], [6.506, 9.004, 23.736], [2.487, 2.259, 20.1], [1.254, 2.009, 23.744], [5.361, 0.256, 23.32], [4.113, 3.758, 21.736], [9.751, 6.962, 17.302], [9.222, 1.936, 15.76], [6.832, 3.757, 21.929], [1.733, 7.178, 19.591], [5.36, 7.256, 23.314], [0.295, 8.357, 15.189], [5.361, 3.757, 23.321], [7.949, 2.008, 22.213], [6.927, 3.602, 17.412], [2.692, 5.391, 20.07], [1.583, 3.759, 21.93], [7.963, 5.441, 20.085], [2.545, 9.044, 20.14], [9.36, 7.258, 21.724], [6.833, 0.258, 21.926], [0.161, 5.889, 19.628], [5.508, 5.012, 18.95], [3.629, 9.246, 17.237], [0.108, 3.759, 23.319], [6.968, 9.075, 17.234], [2.697, 5.511, 22.214], [1.252, 5.512, 23.738], [9.364, 0.263, 21.729], [7.76, 5.331, 15.807], [4.111, 7.256, 21.73], [6.506, 2.005, 23.74], [1.909, 0.383, 19.403], [9.045, 9.678, 17.481], [8.012, 1.915, 20.148], [8.873, 0.198, 19.351], [5.459, 2.487, 19.686], [10.384, 4.56, 15.458], [0.092, 8.5, 19.321], [10.399, 2.913, 13.372], [0.108, 7.258, 23.311], [8.071, 8.944, 20.064], [1.58, 7.259, 21.919], [4.063, 9.007, 23.686], [7.947, 9.008, 22.206], [3.987, 6.032, 14.82], [3.713, 0.403, 18.455], [6.831, 7.258, 21.918], [1.255, 9.006, 23.736], [6.111, 5.564, 17.08], [9.312, 9.01, 23.681], [4.061, 5.512, 23.691], [5.272, 8.945, 18.35], [2.349, 7.057, 14.255], [9.246, 3.665, 18.43], [1.576, 10.223, 17.556], [10.139, 1.341, 14.427], [1.404, 1.632, 14.733], [5.32, 7.246, 13.936], [2.244, 7.74, 17.727], [5.07, 4.478, 15.606], [0.338, 3.641, 19.85], [7.882, 2.773, 12.647], [2.688, 4.186, 14.833], [4.528, 6.818, 16.514], [3.805, 3.264, 16.001], [7.26, 7.177, 17.891], [8.596, 9.256, 12.323], [2.983, 0.693, 14.614], [5.451, 0.287, 19.721], [9.313, 6.6, 15.116], [3.828, 10.482, 13.219], [1.088, 3.526, 14.64]]}, "structure_after_r2SCAN": {"cell_angstrom": [10.5, 10.5, 29.0], "elements": "O O Si O O O O Si Si O O Si O O O Si O O Si Si Si O O Si O O O Si O O Si Si O O O O O Si Si O O O Si Si O O Si O O Si O O O O O O O O O Si O Si Si O O O O Si Si O O Si Hf O O O Hf Hf O O O Hf O Hf O Hf Hf O O Hf Hf O O O O Hf O O O O Hf Hf O Hf Hf O O O O O O O O O Hf Hf Hf Hf O O O O O Hf O O Hf O O O O Hf O O O Hf Hf O O O Hf O O O O O O Al O O O O Eu O O O Al O Eu Al Eu Eu O Al", "tags": "10001011101011000110110111110011001110110101000100010101111001010000100011221212111121222222212221121212211211221112122212211111111212221122122111111111111111111111", "positions_angstrom": [[9.789, 1.934, 11.033], [0.514, 7.755, 8.055], [7.578, 5.099, 6.093], [5.448, 2.96, 7.448], [0.252, 9.881, 10.802], [6.96, 9.418, 5.876], [9.482, 6.983, 12.562], [9.473, 3.006, 12.166], [2.594, 0.591, 9.417], [1.35, 4.02, 5.509], [6.374, 9.544, 13.119], [0.034, 3.964, 6.493], [1.228, 1.44, 9.437], [7.725, 8.216, 14.974], [3.249, 5.728, 5.739], [6.077, 6.374, 8.347], [7.47, 6.648, 5.52], [9.991, 6.37, 9.93], [10.33, 0.826, 10.04], [3.808, 7.034, 6.503], [6.597, 2.689, 11.83], [8.014, 10.19, 10.514], [5.039, 7.69, 5.674], [1.882, 8.441, 14.374], [1.231, 5.777, 11.846], [5.466, 10.387, 10.772], [5.699, 1.663, 12.669], [5.071, 4.994, 10.701], [6.71, 7.757, 7.78], [0.316, 5.029, 7.685], [6.763, 0.469, 9.878], [6.2, 8.506, 14.427], [4.504, 6.445, 7.877], [2.979, 3.756, 7.58], [4.195, 1.583, 15.528], [2.739, 0.092, 10.953], [9.486, 4.499, 11.608], [4.164, 3.02, 8.404], [10.134, 5.956, 11.505], [1.499, 9.258, 13.025], [4.05, 3.232, 5.256], [2.027, 5.991, 9.369], [5.555, 2.891, 5.841], [1.737, 9.426, 11.451], [9.461, 0.794, 8.687], [3.743, 1.508, 8.813], [9.966, 0.881, 7.158], [6.808, 2.079, 10.322], [0.534, 10.145, 6.845], [2.902, 4.169, 5.989], [2.411, 9.718, 8.585], [6.043, 6.055, 9.929], [6.595, 4.036, 5.329], [5.922, 4.178, 11.801], [0.008, 2.388, 6.881], [2.865, 9.408, 15.268], [5.577, 9.237, 15.763], [3.836, 5.82, 11.374], [2.304, 8.01, 10.938], [0.559, 6.25, 8.696], [9.084, 4.483, 5.928], [5.276, 0.121, 12.398], [1.488, 8.949, 7.499], [4.447, 3.892, 9.715], [8.576, 0.774, 6.348], [6.12, 1.372, 5.666], [6.996, 5.216, 7.629], [7.029, 0.372, 6.602], [2.397, 6.398, 10.899], [2.605, 8.134, 6.613], [6.599, 0.377, 8.227], [6.583, 7.89, 6.156], [9.129, 6.875, 19.232], [0.32, 1.028, 19.255], [6.709, 5.283, 23.664], [1.79, 0.035, 21.858], [4.146, 3.609, 19.374], [2.901, 8.782, 22.14], [9.589, 0.07, 13.454], [9.567, 3.533, 21.66], [3.411, 3.48, 17.591], [8.921, 3.514, 16.457], [7.335, 0.159, 18.195], [7.379, 3.449, 19.312], [4.267, 1.785, 23.629], [0.474, 8.492, 17.222], [0.315, 0.031, 23.246], [4.32, 0.035, 21.664], [9.516, 1.784, 23.62], [2.904, 1.784, 22.149], [8.151, 5.282, 22.137], [9.514, 5.287, 23.616], [6.711, 8.778, 23.665], [2.728, 2.025, 20.03], [1.458, 1.783, 23.672], [5.566, 0.029, 23.249], [4.318, 3.532, 21.665], [9.938, 6.757, 17.262], [9.372, 1.797, 15.739], [7.037, 3.53, 21.858], [1.909, 6.956, 19.557], [5.564, 7.03, 23.243], [0.484, 8.267, 15.182], [5.565, 3.531, 23.25], [8.153, 1.782, 22.142], [7.071, 3.484, 17.356], [2.848, 5.15, 20.015], [1.788, 3.533, 21.859], [8.152, 5.244, 20.021], [2.752, 8.816, 20.075], [9.565, 7.031, 21.653], [7.037, 0.031, 21.855], [0.332, 5.697, 19.554], [5.686, 4.845, 18.912], [3.84, 8.96, 17.2], [0.312, 3.532, 23.248], [7.181, 8.923, 17.166], [2.901, 5.284, 22.143], [1.457, 5.285, 23.666], [9.569, 0.036, 21.658], [7.885, 5.193, 15.759], [4.315, 7.03, 21.659], [6.71, 1.779, 23.669], [2.143, 0.152, 19.34], [9.252, 9.44, 17.463], [8.2, 1.7, 20.083], [9.085, 0.002, 19.296], [5.665, 2.318, 19.591], [10.534, 4.408, 15.448], [0.282, 8.269, 19.298], [10.544, 2.817, 13.361], [0.312, 7.032, 23.24], [8.258, 8.749, 20.003], [1.784, 7.033, 21.848], [4.268, 8.78, 23.615], [8.151, 8.781, 22.135], [4.131, 5.97, 14.789], [3.912, 0.159, 18.365], [7.035, 7.032, 21.847], [1.459, 8.779, 23.665], [6.273, 5.441, 17.059], [9.516, 8.783, 23.61], [4.266, 5.285, 23.62], [5.509, 8.734, 18.283], [2.52, 6.995, 14.178], [9.383, 3.453, 18.359], [1.781, 9.966, 17.518], [10.305, 1.233, 14.418], [1.562, 1.543, 14.735], [5.441, 7.186, 13.891], [2.406, 7.482, 17.694], [5.208, 4.439, 15.577], [0.589, 3.446, 19.744], [7.968, 2.788, 12.683], [2.832, 4.127, 14.79], [4.678, 6.773, 16.475], [3.964, 3.208, 15.948], [7.46, 7.014, 17.815], [8.661, 9.155, 12.324], [3.148, 0.613, 14.633], [5.685, 0.083, 19.667], [9.473, 6.459, 15.034], [3.91, 10.447, 13.179], [1.249, 3.414, 14.627]]}, "run_times": ["melt and quench of 2 cells with the learned potential PET-MAD, 64 runs (164 atoms): 2,429 to 6,359 s each on 4 vCPUs (AMD EPYC, Intel Xeon).", "r²SCAN relaxation in VASP, 128 runs (164 atoms): 1,006 to 4,947 s each on 16 vCPUs (AMD EPYC, Intel Xeon).", "HSE06 single point in VASP, 4 runs (164 atoms): 1,212 to 1,855 s each on 16 vCPUs (AMD EPYC)."]}